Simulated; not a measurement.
{"formula": "Cu2MgSiTe3S", "space_group": "Cm", "property": "point defect", "of": {"defect": "Dy on Cu's site"}, "method": {"name": "r²SCAN+rVV10 supercell at one k-point, searched from several starting structures in PBEsol, corrected for its size, and set against HSE06's band edges, with the 4f electrons of Dy held in the core, as many as Dy³⁺ has", "program": "VASP 6.6.1, with our DFT code for the band edges and the permittivity, and pydefect 0.10.1 for the correction", "known_error": "This sort of defect wasn't checked systematically, but donors' levels deeper than 0.1 eV were 0.4 eV from measured ones on average, and anion vacancies' 0.6 eV; any level at which the 4f shell of Dy gains or loses an electron is missing, and so is any charge that needs one; formation energies were 0.5 eV off for Schottky and Frenkel pairs, nearly all in halides, and a like calculation of neutral oxygen vacancies was 0.8 eV off."}, "notes": ["Charges from +2 to −2 were calculated, in a supercell of 48 atoms whose images lie 10.9 Å apart. There, at one mean-value k-point, away from Γ, VASP relaxed 20 defect structures with PBEsol, and then, with r²SCAN+rVV10, the best at each charge that the defect held. A relaxation stops, often at its first step in the second functional, once it is predicted to gain under 4 meV more in the first or 8 meV in the second, and that gain is counted. One that runs out of steps may have up to 50 meV left. The size correction (after Kumagai and Oba) uses a static permittivity of 9.8 to 10.7 by axis.", "Only the nearest neighbours are listed, so longer bonds may be left out.", "The remaining notes are on the crystal's structure and ground state.", "r²SCAN+rVV10 puts Cu's and Ag's filled d levels too high, so such a compound's gap is typically 0.6 to 1.1 eV too narrow, and can close."], "caution": "Some of these results are doubtful; see the notes after them.", "structure": {"cell": {"a": 8.384, "b": 8.391, "c": 6.968, "beta": 125.8}, "sites": [["Cu", "4b", 0, 0.225, 0], ["Mg", "2a", 0.4545, 0, 0.4455], ["Si", "2a", 0.0048, 0, 0.4664], ["Te", "2a", 0.6314, 0, 0.2041], ["Te", "4b", 0.1253, 0.2365, 0.7413], ["S", "2a", 0.0916, 0, 0.2256]], "relaxed_in": "r²SCAN+rVV10", "starting_structure": "a calculated one from the Open Quantum Materials Database"}, "values": {"stable_charges": null, "transition_levels": null, "formation_energy_with_fermi_level_at_valence_band_top_eV": null, "formation_energy_with_fermi_level_in_mid_gap_eV": null}, "ground_state": {"method": "r²SCAN+rVV10", "program": "our DFT code", "energy_above_hull_meV_per_atom": 87, "magnetic_order": "none"}, "notes_on_the_results": {"notes": ["The band edges are HSE06's, by our DFT code, 1.7 eV apart. Aligned by the mean electrostatic potential, HSE06's valence-band top lies 0.47 eV below r²SCAN+rVV10's, and its conduction-band bottom 0.07 eV above r²SCAN+rVV10's, whose gap is 1.18 eV with the supercell's settings. These values leave out spin–orbit coupling, which narrows the ground state's gap by 0.08 eV. Unless it is said below, a deep level stays put while those edges move, so its depth changes by that edge's shift.", "The defect's levels aren't settled, since at a charge of −1 and −2 the whole cell rearranged. Started from the same rearrangement, the perfect supercell gains nothing that matters in PBEsol, so the rearrangement is the defect's own, and reaches too far for this cell.", "The study goes on without counting those runs of the defect, so none of the numbers below is settled. That leaves no calculated state at a charge of −1 and −2, though one there may be stable. It may lie far lower, so any formation energy below may be far too high, and any charge beyond those that were calculated is a guess. As the Fermi level rises through the gap, the defect's charge goes from +2 to 0. (+2/0) lies 1.02 eV above the valence-band top and 0.69 eV below the conduction-band bottom. It takes more than one electron at once, but there the charge +1 lies 0.01 eV higher, so near that a negative U isn't shown.", "At a charge of +2, it has 1 S at 2.64 Å, 1 Cu at 2.83 Å and 5 Te at 2.93 to 3.32 Å, where Cu had 1 S at 2.28 Å and 3 Te at 2.56 to 2.59 Å (of which 1 Te is now 4.22 Å away), and lies 1.9 Å off the site. At a charge of 0, it has 1 S at 2.65 Å, 5 Te at 2.92 to 3.46 Å and 1 Cu at 2.96 Å, where Cu had 1 S at 2.28 Å and 3 Te at 2.56 to 2.59 Å, and lies 1.3 Å off the site, and one Mg atom has moved 1.0 Å away from the defect's site.", "Formation energy, not settled: 2.88 eV with the Fermi level in mid-gap (1.16 eV at the valence-band top and 3.21 eV at the conduction-band bottom), under the conditions of growth that favour the defect most, with chemical potentials, counted from the elements at 0 K, of −4.02 eV for Dy and −0.10 eV for Cu, in equilibrium with solid Cu₄Si from our own calculations, solid Si₂Te₃ from our own calculations, solid Cu₃SiTe₄ from Alexandria and solid DySiTe₃ (structure by analogy). These energies put the crystal 87 meV per atom above its competing phases of other formulas, so it is taken as level with them, which narrows the chemical potentials' range or fixes them.", "At a charge of 0 the defect can capture a hole from the valence-band top, which frees 1.01 eV. Its luminescence isn't settled, since its levels aren't, so these numbers are only for information. The atoms then move, by 20.1 amu^½ Å in mass-weighted distance, and give 0.67 eV to phonons, so the emission peaks at 0.35 eV. By the forces that set off that motion, the phonons' mean energy is 9 meV, and so the Huang–Rhys factor is 71. That makes the band 0.19 eV wide at half its height in the cold, and 0.44 eV at 300 K. The two states' parabolas cross 0.05 eV up, which is the classical barrier to capture without light. Any error in HSE06's gap passes into these energies. This capture is at the level (+1/0), 1.01 eV above the valence-band top and 0.71 eV below the conduction-band bottom. That isn't among the levels above, since the state at a charge of +1 misses being stable by 0.01 eV where it comes nearest. In that state, with one unpaired electron and 65% of the atoms' spin on one Dy, one Si and one S, it has 1 S at 2.67 Å, 1 Cu at 2.80 Å and 5 Te at 2.95 to 3.21 Å, where Cu had 1 S at 2.28 Å and 3 Te at 2.56 to 2.59 Å (of which 1 Te is now 4.35 Å away), and lies 2.0 Å off the site.", "At a charge of +1, 0, −1 and −2 at least one starting structure didn't settle, or rearranged the whole cell, and is left out. The 4f electrons of Dy are held in the core, so any band edge, level or trapping that they would bring is left out.", "These further numbers aren't settled. States at a charge of −1 and −2 aren't counted, since the whole cell rearranged. If they are counted, then by r²SCAN+rVV10's own states, at +2, +1, 0, −1 and −2, (0/−2) lies 0.12 eV below the conduction-band bottom, and the uncounted state at a charge of −1 misses being stable by 0.04 eV."]}, "run_times": {"this_property": ["Our DFT code, r²SCAN single point, 2 runs (8 atoms): 10 s (60 k-points) and 24 s (200 k-points) on 4 vCPUs (AMD EPYC).", "Our DFT code, r²SCAN single point with band energies, 2 runs (8 atoms, 60 k-points): 10 s (bands at 21 k-points) and 30 s (bands at 106 k-points) on 4 vCPUs (AMD EPYC).", "Our DFT code, HSE06 single point with band energies (8 atoms, 75 k-points, bands at 5 k-points): 2.0 min on 16 vCPUs (AMD EPYC).", "Our DFT code, r²SCAN single point with band energies (8 atoms, 100 k-points, bands at 4 k-points): 13 s on 4 vCPUs (AMD EPYC).", "Our DFT code, r²SCAN DFPT Γ-point phonons, permittivity and Born charges with their ground state (8 atoms, 120 k-points, further k-points of its own for the field's response): 71 s on 16 vCPUs (AMD EPYC).", "pydefect, finite-size charge corrections, 22 runs: 2 to 3 s each on 4 vCPUs (AMD EPYC), summing to 47 s.", "Its runs, timed or not, include those on the perfect crystal, and any on an element, but not those behind its hull of competing phases."]}}